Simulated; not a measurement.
{"series": "Al(CH3)2Cl* → Al(CH3)2* + Cl* on RhAl(110)", "what_changes": "the layer that covers the face", "about": "These values are gathered from the members' own records, and the series may have further members that aren't given here. A pair of members is compared in the methods that have both. The methods disagree on it if two put it in opposite orders, each by more than any stated margin, and it's otherwise too close to tell if one is within that margin. Signs are counted likewise. A percentage is null where the mean size is within the margin. Agreement between methods doesn't show that they're right.", "quantities": [{"quantity": "the top above the free molecule, in eV", "methods_and_checks": ["Plane-wave PAW DFT. rev-vdW-DF2 made the structures and vibrations, from starts that learned potentials proposed, and r²SCAN+rVV10, optB88-vdW and RPBE are single points on those structures. optB88-vdW is close kin to rev-vdW-DF2, so their agreement shows little. RPBE has no dispersion, so it binds large fragments too weakly, to the slab and to each other. A star marks what is adsorbed. Energies are electronic, with no zero-point energy unless they say so. PET-MAD ran with D3 dispersion. A covered cell keeps its whole layer, and no barrier to getting through that is counted. Against 15 barriers of small molecules on Ru, Rh, Ir and NiAl, derived from measurements (three are those of functionals that match molecular beams, one of them RPBE), the mean absolute error was 0.41 eV (46% of the mean size) in rev-vdW-DF2, 0.50 (55%) in r²SCAN+rVV10, 0.35 (39%) in optB88-vdW and 0.16 (18%) in RPBE. On average rev-vdW-DF2 put the 7 from the gas 0.56 eV (77%) too low, the 5 splittings on the surface 0.29 eV (31%) too low and the 3 recombinations 0.28 eV (22%) too high. In rev-vdW-DF2, 29 differences between them of over 0.2 eV (0.87 on average) were 58% off, and 86% had the right sign. So rev-vdW-DF2 missed our pass mark (0.2 eV and 25%, with differences under 50% off and 85% right in sign). RPBE met it. Trends between faces are barely tested. No measured case had a halogen, a precursor or a large ligand, or was on Mo or a silicide. That check is of clean faces. Among spectators only two values were checked, water's binding among O on Ru and CO's barrier to burning among O on Rh (with 0.44 of a layer, against the measured 0.5), and the mean absolute error was 0.18 eV (20% of the mean size) in rev-vdW-DF2, 0.33 (37%) in r²SCAN+rVV10, 0.18 (21%) in optB88-vdW and 0.27 (30%) in RPBE. These are too few for a pass."], "members": [{"member": "none", "rev-vdW-DF2": -1.53, "r²SCAN+rVV10": -1.83, "optB88-vdW": -1.45, "RPBE": -0.42}, {"member": "CH2CHCH2*, 3 in the cell, or 3.0 a nm²", "r²SCAN+rVV10": -1.09, "optB88-vdW": -0.86, "RPBE": 0.85}, {"member": "PF3*, 3 in the cell, or 3.0 a nm²", "note": "Its own record lists doubts.", "rev-vdW-DF2": -1.16, "r²SCAN+rVV10": -1.44, "optB88-vdW": -1.23, "RPBE": 0.37}, {"member": "Cl*, 6 in the cell, or 5.9 a nm²", "note": "On the lowest proposed path DFT couldn't converge this step's saddle, so the barrier is only an estimate, which may be too high or too low. Its own record lists doubts.", "rev-vdW-DF2": -0.27, "r²SCAN+rVV10": -0.38, "optB88-vdW": -0.31, "RPBE": 1.36}, {"member": "CH3*, 8 in the cell, or 7.9 a nm²", "note": "Its own record lists doubts. ", "rev-vdW-DF2": 1.8, "r²SCAN+rVV10": 1.5, "optB88-vdW": 1.6, "RPBE": 3.75}, {"member": "F*, 12 in the cell, or 11.9 a nm²", "note": "Its own record lists doubts. ", "rev-vdW-DF2": -1.49, "r²SCAN+rVV10": -1.62, "optB88-vdW": -1.67, "RPBE": -0.28}, {"member": "Al*, 16 in the cell, or 15.8 a nm²", "note": "Its own record lists doubts.", "rev-vdW-DF2": -1.05, "r²SCAN+rVV10": -1.01, "optB88-vdW": -1.13, "RPBE": -0.27}, {"member": "Rh*, 16 in the cell, or 15.8 a nm²", "note": "Its own record lists doubts.", "r²SCAN+rVV10": -2.58, "optB88-vdW": -2.16, "RPBE": -0.91}]}]}